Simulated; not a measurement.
{"material": "Ta(110) on Ti₂N(111) (anti-rutile structure)", "family": "metal films on conducting carbides and nitrides", "design": {"metal": "Ta(110)", "substrate": "Ti2N(111)"}, "interface": "Ta(110) on Ti₂N(111) (anti-rutile structure)", "metal_structure": "bcc", "model": "A clean film on a clean face, at 0 K. It is strained to a common cell with at least six of its atoms to a layer, and never to a smaller one or a multiple of that, even where the two lattices match, so it usually meets the face at many different sites. The work of adhesion is the work to part them, or twice the metal's surface energy if that is less. The contact angle follows from it by the Young–Dupré equation.", "method": "r²SCAN+rVV10 with PAW at 450 eV, in the DFT code. The learned potential PET-MAD searched for the face's reconstruction and the film's placing, and DFT relaxed the lowest that it found, with the ceramic's lower half held and the film's outer layers rigid. There is no dipole correction. Each material's crystal and surface energy, and an insulator's band edges, were calculated once beforehand, and aren't among this design's timed runs.", "check_against_measurements": {"summary": "The work of adhesion was compared with published wetting, mostly read at second hand (Samsonov 1980, Xiao 1996, Nicholas 1998, Frage 2002, and others). Nearly all is of liquid drops, whose works were divided by 0.78, the median ratio of the liquids' measured tensions to the calculated surface energies. Only six pairs on these crystals were scored, too few for a verdict. Changes between Ag, Cu, Co and Ni on TiN were 0.89 J/m² off, against 1.68 for predicting none. The one change of substrate was 2.7 J/m² off, against a single doubtful angle for Co on ZrN, so the least change is supported only for a change of metal. On TiN and TiC, Ag, Cu, Co and Sn came out 0.5 to 1.2 J/m² too high. Pairs that reacted in the laboratory or were disputed were left out, though some are allowed here, such as Co on TiC. The angle was not scored, and the height is unchecked. Those six are all on the rock salt structure. Two that were found later, Cu on Mo₂C and Ag on Ti₂SnC, were missed by 0.1 and 0.2 J/m². The second was calculated to wet fully, so its value is just twice silver's surface energy. The other structures are unchecked, as are films of Sb, Bi and compounds.", "properties": {"work of adhesion": {"bar": "missed, with an error in a change of 1.30 J/m² where at most 0.45 was allowed, on 4 independent changes where 8 were needed", "least_change_taken_as_resolved": "1.5 J/m²"}}}, "caution": "Some of these results are doubtful; see the notes after them.", "work_of_adhesion_J_per_m2": 4.06, "work_to_part_J_per_m2": 4.06, "work_to_part_before_sides_relax_J_per_m2": 6.14, "work_to_part_by_PET_MAD_J_per_m2": 3.62, "given_back_as_sides_relax_J_per_m2": {"film": 0.78, "ceramic": 1.3}, "contact_angle_degrees": 65, "metal_surface_energy_J_per_m2": 2.86, "ceramic_surface_energy_mean_of_both_faces_J_per_m2": 2.54, "first_layer_above_highest_ceramic_atom_angstrom": 1.16, "first_layer_to_nearest_ceramic_atom": {"Ta–Ti": {"least_angstrom": 2.81, "mean_angstrom": 2.9, "film_atoms": 8, "film_atoms_near_the_least": 8, "near_means_within_angstrom": 0.35}, "Ta–N": {"least_angstrom": 2.03, "mean_angstrom": 2.48, "film_atoms": 8, "film_atoms_near_the_least": 6, "near_means_within_angstrom": 0.35}}, "in_the_top_angstrom_of_a_cell_of_the_bare_face": "2 N and 4 Ti", "area_angstrom2": 64.2, "film_principal_strains": [0.0644, -0.0182], "angle_as_laid_between_film_shortest_in_plane_bond_and_face_shortest_repeat_degrees": 28.5, "k_mesh": [5, 3, 1], "crystals": ["Ti₂N is indexed in P42/mnm, with a = 4.925 Å, c = 3.019 Å, as DFT relaxed it. It started from the Crystallography Open Database's entry 1100031, which PET-MAD relaxed first."], "structure_relaxed_by_PET_MAD": {"cell_angstrom": [[5.776, 0.0, 0.0], [-2.622, 11.114, 0.0], [0.0, 0.0, 27.388]], "elements": ["Ti", "Ti", "Ti", "Ti", "Ti", "Ti", "N", "N", "Ti", "Ti", "N", "N", "Ti", "Ti", "N", "N", "Ti", "Ti", "Ti", "Ti", "Ti", "Ti", "N", "N", "Ti", "Ti", "Ti", "Ti", "Ti", "Ti", "N", "N", "Ti", "Ti", "N", "N", "Ti", "Ti", "Ti", "Ti", "Ti", "Ti", "N", "N", "Ti", "Ti", "N", "N", "Ta", "Ta", "Ta", "Ta", "Ta", "Ta", "Ta", "Ta", "Ta", "Ta", "Ta", "Ta", "Ta", "Ta", "Ta", "Ta", "Ta", "Ta", "Ta", "Ta", "Ta", "Ta", "Ta", "Ta", "Ta", "Ta", "Ta", "Ta", "Ta", "Ta", "Ta", "Ta"], "positions_angstrom": [[2.951, 2.21, 5.558], [-1.248, 7.767, 5.558], [0.097, 2.614, 5.78], [1.674, 8.171, 5.78], [4.093, 4.924, 5.756], [-0.106, 10.481, 5.756], [1.325, 1.003, 5.5], [2.902, 6.56, 5.5], [1.266, 5.348, 5.914], [2.843, 10.905, 5.914], [4.2, 3.179, 6.795], [0.001, 8.736, 6.795], [1.386, 1.049, 7.736], [2.963, 6.606, 7.736], [1.295, 5.35, 7.95], [2.872, 10.907, 7.95], [4.272, 1.461, 7.94], [0.072, 7.018, 7.94], [2.548, 3.717, 7.915], [-1.65, 9.274, 7.915], [-0.356, 4.132, 8.15], [1.222, 9.689, 8.15], [2.622, 1.981, 9.091], [-1.577, 7.538, 9.091], [1.36, 5.441, 10.034], [2.932, 10.995, 10.029], [2.646, 0.223, 10.16], [4.232, 5.783, 10.175], [1.013, 2.531, 10.267], [2.577, 8.084, 10.267], [-0.255, 4.17, 10.238], [1.312, 9.728, 10.237], [3.91, 2.885, 10.436], [-0.308, 8.454, 10.431], [1.078, 0.758, 11.373], [2.645, 6.309, 11.392], [-0.286, 4.319, 12.328], [1.253, 9.888, 12.311], [2.678, 4.506, 12.482], [-1.594, 10.092, 12.474], [5.387, 1.456, 12.582], [1.149, 7.045, 12.59], [3.96, 2.883, 12.503], [-0.284, 8.467, 12.494], [2.533, 1.446, 12.681], [4.055, 7.048, 12.689], [-1.503, 5.228, 13.669], [2.571, -0.353, 13.738], [1.09, 3.346, 14.829], [4.023, 3.018, 14.723], [0.095, 5.946, 14.902], [2.966, 5.656, 15.142], [-0.313, 8.847, 14.682], [2.584, 8.447, 14.854], [-1.257, 11.738, 15.112], [1.738, 11.163, 14.836], [2.375, 3.142, 17.271], [-0.229, 1.788, 17.234], [1.614, 5.907, 17.422], [-0.881, 4.528, 17.248], [1.04, 8.691, 17.241], [-1.537, 7.302, 17.205], [0.404, 11.475, 17.33], [-2.184, 10.066, 17.173], [0.733, 3.838, 19.558], [3.949, 2.449, 19.558], [0.078, 6.617, 19.558], [3.294, 5.227, 19.558], [-0.578, 9.395, 19.558], [2.638, 8.006, 19.558], [-1.233, 12.173, 19.558], [1.983, 10.784, 19.558], [2.341, 3.144, 21.888], [-0.219, 1.754, 21.888], [1.686, 5.922, 21.888], [-0.875, 4.533, 21.888], [1.03, 8.7, 21.888], [-1.53, 7.311, 21.888], [0.375, 11.479, 21.888], [-2.186, 10.09, 21.888]]}, "structure_relaxed_by_DFT": {"cell_angstrom": [[5.776, 0.0, 0.0], [-2.622, 11.114, 0.0], [0.0, 0.0, 27.388]], "elements": ["Ti", "Ti", "Ti", "Ti", "Ti", "Ti", "N", "N", "Ti", "Ti", "N", "N", "Ti", "Ti", "N", "N", "Ti", "Ti", "Ti", "Ti", "Ti", "Ti", "N", "N", "Ti", "Ti", "Ti", "Ti", "Ti", "Ti", "N", "N", "Ti", "Ti", "N", "N", "Ti", "Ti", "Ti", "Ti", "Ti", "Ti", "N", "N", "Ti", "Ti", "N", "N", "Ta", "Ta", "Ta", "Ta", "Ta", "Ta", "Ta", "Ta", "Ta", "Ta", "Ta", "Ta", "Ta", "Ta", "Ta", "Ta", "Ta", "Ta", "Ta", "Ta", "Ta", "Ta", "Ta", "Ta", "Ta", "Ta", "Ta", "Ta", "Ta", "Ta", "Ta", "Ta"], "positions_angstrom": [[2.951, 2.21, 5.558], [-1.248, 7.767, 5.558], [0.097, 2.614, 5.78], [1.674, 8.171, 5.78], [4.093, 4.924, 5.756], [-0.106, 10.481, 5.756], [1.325, 1.003, 5.5], [2.902, 6.56, 5.5], [1.266, 5.348, 5.914], [2.843, 10.905, 5.914], [4.2, 3.179, 6.795], [0.001, 8.736, 6.795], [1.386, 1.049, 7.736], [2.963, 6.606, 7.736], [1.295, 5.35, 7.95], [2.872, 10.907, 7.95], [4.272, 1.461, 7.94], [0.072, 7.018, 7.94], [2.548, 3.717, 7.915], [-1.65, 9.274, 7.915], [-0.356, 4.132, 8.15], [1.222, 9.689, 8.15], [2.622, 1.981, 9.091], [-1.577, 7.538, 9.091], [1.345, 5.443, 10.035], [2.922, 10.988, 10.035], [2.64, 0.222, 10.157], [4.217, 5.779, 10.166], [1.004, 2.529, 10.263], [2.568, 8.08, 10.262], [-0.259, 4.18, 10.231], [1.308, 9.733, 10.234], [3.912, 2.889, 10.42], [-0.307, 8.456, 10.429], [1.078, 0.767, 11.364], [2.638, 6.321, 11.385], [-0.289, 4.3, 12.318], [1.259, 9.887, 12.318], [2.651, 4.515, 12.451], [-1.612, 10.107, 12.475], [5.35, 1.449, 12.545], [1.126, 7.05, 12.588], [3.938, 2.896, 12.482], [-0.3, 8.484, 12.486], [2.494, 1.478, 12.675], [4.024, 7.064, 12.69], [-1.529, 5.189, 13.654], [2.562, -0.348, 13.71], [1.07, 3.298, 14.811], [3.993, 3.085, 14.678], [0.032, 5.905, 14.907], [2.914, 5.686, 15.107], [-0.314, 8.826, 14.668], [2.574, 8.468, 14.847], [-1.27, 11.689, 15.117], [1.712, 11.182, 14.841], [2.366, 3.079, 17.233], [-0.276, 1.73, 17.195], [1.584, 5.866, 17.393], [-0.912, 4.495, 17.204], [1.025, 8.644, 17.23], [-1.555, 7.271, 17.189], [0.372, 11.396, 17.322], [-2.212, 10.018, 17.161], [0.71, 3.798, 19.502], [3.926, 2.408, 19.502], [0.055, 6.576, 19.502], [3.271, 5.187, 19.502], [-0.6, 9.355, 19.502], [2.616, 7.965, 19.502], [-1.256, 12.133, 19.502], [1.96, 10.744, 19.502], [2.318, 3.103, 21.833], [-0.242, 1.714, 21.833], [1.663, 5.882, 21.833], [-0.897, 4.492, 21.833], [1.008, 8.66, 21.833], [-1.553, 7.271, 21.833], [0.352, 11.438, 21.833], [-2.208, 10.049, 21.833]]}, "notes_on_the_results": {"warnings": ["The first layer's atoms have moved sideways against one another by 0.6 Å in rms, so that layer has turned or rearranged under the rest of the film, and the results are for that structure. In PET-MAD this placing takes 3.62 J/m² to part, against a median of 3.48 for all 16.", "The ceramic's top, from which the height is taken, is at its highest N, and 1.02 Å above the bare face's. Of the atoms in its outer 1 Å, 2 of 4 N have risen by 0.96 to 1.02 Å, 2 of 8 Ti have risen by 0.22 to 0.26 Å and 2 of 4 N have sunk by 0.12 to 0.13 Å. The rest have kept their heights within 0.1 Å."]}, "run_times": ["search of a film's placings with PET-MAD (80 atoms): 65 s on 16 vCPUs (Intel Xeon).", "r²SCAN+rVV10 relaxation of a slab, 6 runs (32 to 80 atoms): 42 to 1,138 s each on 16 vCPUs (AMD EPYC, Intel Xeon)."]}